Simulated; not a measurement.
{"formula": "Li2SrPuCl8", "space_group": "P-1", "property": "magnetic ground state among collinear orders", "method": {"name": "r²SCAN+U (U = 1 eV on Pu)", "program": "dft", "known_error": "Our tests don't give its error for the magnetic order of a compound of Np or Pu, and it can choose the wrong order, or give one to a crystal that really has none."}, "notes": ["The moments are spins alone, and a site's is that within a sphere whose radius is about 0.4 of its atom's shortest bond.", "A label such as Cl3 counts that element's sites, in the structure's order.", "The values with spin–orbit coupling rest on a further run, with no atom moved and the spins started along c. All the others leave it out. A small change in an actinide's spin doesn't show that the coupling matters little.", "The moments on plutonium are the spins alone, without the orbital moment, which opposes the spin and is usually as large or larger. The real moments on plutonium, and their order, may be quite different, or they may vanish."], "caution": "Some of these results are doubtful; see the notes after them.", "values": {"magnetic_order": "ferromagnetic", "kind_of_order_is_decided_in_this_method": false, "net_moment_μB_per_formula_unit": 4.0, "magnetisation_T": 0.14, "site_moments_μB": {"Pu": 3.85, "Cl3": -0.03}, "with_spin_orbit": {"sizes_of_spin_moments_μB": {"Pu": 3.67}, "net_spin_moment_μB_per_formula_unit": 3.85}, "without_it_on_the_same_k_points": {"sizes_of_spin_moments_μB": {"Pu": 3.85}, "net_spin_moment_μB_per_formula_unit": 4.0}, "list_of_orders": [{"order": "spins opposed in all of the Pu–Pu pairs at 6.16 Å, none at 6.28 Å and none at 8.56 Å", "energy_meV_per_magnetic_atom": -0.2}, {"order": "spins opposed in all of the Pu–Pu pairs at 6.16 Å, none at 6.28 Å and all at 8.56 Å", "energy_meV_per_magnetic_atom": -0.2}, {"order": "spins opposed in none of the Pu–Pu pairs at 6.16 Å, none at 6.28 Å and all at 8.56 Å", "energy_meV_per_magnetic_atom": -0.2}, {"order": "spins opposed in none of the Pu–Pu pairs at 6.16 Å, all at 6.28 Å and none at 8.56 Å", "energy_meV_per_magnetic_atom": -0.2}, {"order": "parallel spins", "energy_meV_per_magnetic_atom": 0}]}, "structure": {"cell": {"a": 6.165, "b": 6.275, "c": 8.562, "alpha": 86.91, "beta": 86.21, "gamma": 88.23}, "sites": [["Li", "2i", 0.4591, 0.4696, 0.1991], ["Sr", "1a", 0, 0, 0], ["Pu", "1b", 0, 0, 0.5], ["Cl", "2i", 0.2275, 0.8198, 0.7243], ["Cl", "2i", 0.2339, 0.8253, 0.268], ["Cl", "2i", 0.2594, 0.3137, 0.4625], ["Cl", "2i", 0.2913, 0.3397, 0.9847]], "relaxed_in": "r²SCAN+U (U = 1 eV on Pu)", "starting_structure": "a calculated one from the Alexandria database"}, "ground_state": {"method": "r²SCAN+U", "program": "dft", "energy_above_hull_meV_per_atom": 49}, "notes_on_the_results": {"notes": ["By their coarse meshes of k-points, the list's energies can be several meV off.", "The lowest orders that were compared lie within 1 meV per magnetic atom of each other, so in this method the crystal would order only below about 10 K, if at all, unless other pairs of spins couple more strongly.", "The crystal's relaxation began in space group P2/m with 12 atoms in the primitive cell, and didn't keep that symmetry.", "The magnetic order is undecided, since the lowest states are too close to rank with confidence. One of them has opposed spins and no net moment, and the values are for another.", "This is the lowest state found from eight collinear starts. The list's distances and energies, per Pu, are from rougher runs with fewer k-points, on the structure relaxed from parallel spins. With the full k-points, and relaxed only where that promised a gain, the best other state lies within 0.1 meV per Pu of it. The list leaves out further states, from −0.2 up.", "The electrons with a U may settle in several states, and this is the lowest that a search found in this cell. The orbitals with a U have less symmetry than the starting structure, and the atoms were free to follow. An order of f orbitals can distort a crystal far more here than it really does."]}}